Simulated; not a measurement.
{"formula": "Ba2ScAs2", "space_group": "Ibam", "property": "electric field gradients and quadrupole couplings", "method": {"name": "r²SCAN+rVV10", "program": "dft", "known_error": "In our tests on 74 crystals, none a known magnet or with a U, 83 quadrupole couplings lay typically 10% from the measured ones, but small ones can be far off, and in four salts with nearly degenerate d orbitals Fe's Mössbauer splittings were mostly 1.6 to 3 times too large."}, "notes": ["The gradients are for atoms at rest. Vzz is the tensor's principal value of largest size. A coupling is the size of eQVzz/h, for the isotope's tabulated quadrupole moment Q (Stone, IAEA, INDC(NDS)-0833, 2021).", "The gradients are those of the magnetic state, whose order, uneven filling of the orbitals or slight distortion can give a site a gradient or an asymmetry that the structure's symmetry forbids. Where it makes a site's atoms differ, the largest is given. An NQR line leaves out the hyperfine field of that order, which would split it."], "caution": "Some of these results are doubtful; see the notes after them.", "structure": {"cell": {"a": 7.226, "b": 13.37, "c": 6.655}, "sites": [["Ba", "8j", 0.1676, 0.353, 0], ["Sc", "4a", 0, 0, 0.25], ["As", "8j", 0.2117, 0.1078, 0]], "relaxed_in": "r²SCAN+rVV10", "starting_structure": "a calculated one from the Alexandria database"}, "values": {"sites": {"Ba": {"Vzz_1e21_V_per_m2": -6.44, "asymmetry": 0.25, "isotope": "137Ba", "quadrupole_coupling_size_MHz": 36.7, "highest_NQR_line_MHz": 18.5}, "Sc": {"Vzz_1e21_V_per_m2": -3.4, "asymmetry": 0.34, "isotope": "45Sc", "quadrupole_coupling_size_MHz": 18.1, "highest_NQR_line_MHz": 3.83}, "As": {"Vzz_1e21_V_per_m2": 5.49, "asymmetry": 0.55, "Vzz_axis": "at 84° to its shortest bond (to Sc)", "isotope": "75As", "quadrupole_coupling_size_MHz": 41.3, "highest_NQR_line_MHz": 21.6}}}, "ground_state": {"method": "r²SCAN+rVV10", "program": "dft", "energy_above_hull_meV_per_atom": 35, "magnetic_order": "antiferromagnetic"}, "notes_on_the_results": {"notes": ["By Löwdin's projections, As's p orbital along the axis of Vzz holds 1.35 electrons, and the two across it 1.37 each on average. These counts move charge from anions to cations, so they compare only between sites with like neighbours, and to about 0.03 electron. In our tests an imbalance of under 0.2 electron followed the gradient poorly.", "At Ba and Sc, a coarser mesh of k-points may change the gradient by up to a quarter, or by 0.04 × 10²¹ V/m² where it is small.", "The remaining notes are on the crystal's structure and ground state.", "DFT often gives a metal weak moments that the real one lacks, so this one's may not be real."]}, "run_times": {"this_property": ["r²SCAN+rVV10 single point with electric field gradients, 2 runs (20 atoms, spin-polarised): 85 s (144 k-points) and 1.7 min (320 k-points) on 16 vCPUs (AMD EPYC).", "r²SCAN+rVV10 single point (20 atoms, 150 k-points, spin-polarised): 85 s on 16 vCPUs (AMD EPYC).", "Together these used 72 vCPU-minutes."]}}